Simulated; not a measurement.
{"formula": "NdCrGe3", "space_group": "P6_3/mmc", "property": "electric field gradients and quadrupole couplings", "method": {"name": "r²SCAN", "program": "our DFT code", "known_error": "In our tests on 74 crystals, none a known magnet or with a U, 83 quadrupole couplings lay typically 10% from the measured ones, but small ones can be far off, and in four salts with nearly degenerate d orbitals Fe's Mössbauer splittings were mostly 1.6 to 3 times too large."}, "notes": ["The gradients are for atoms at rest. Vzz is the tensor's principal value of largest size. A coupling is the size of eQVzz/h, for the isotope's tabulated quadrupole moment Q (Stone, IAEA, INDC(NDS)-0833, 2021).", "In our tests on five metals of lanthanides with 4f in the core, each relaxed in both codes, our DFT code's and VASP's gradients at atoms other than the lanthanide and Pt differed by up to a quarter, and small ones and their asymmetries by more.", "Any hyperfine field from the 4f moments of Nd is left out.", "The remaining notes are on the crystal's structure and ground state.", "Nd is calculated as trivalent, with its 4f electrons held in the core, so their moment and levels are left out. Its PAW file is pslibrary's, regenerated with an added f projector that was set by agreement with VASP.", "r²SCAN puts the magnetic metals Cr, Fe and Co too low in energy beside many of their compounds, so one that has been made can seem unstable, most of all where that element is among its competing phases.", "r²SCAN can give a metal moments that are too large, or that the real one lacks, and can choose the wrong order."], "caution": "Some of these results are doubtful; see the notes after them.", "structure": {"cell": {"a": 6.15, "c": 5.884}, "sites": [["Nd", "2c", "1/3", "2/3", 0.25], ["Cr", "2a", 0, 0, 0], ["Ge", "6h", 0.8045, 0.609, 0.25]], "relaxed_in": "r²SCAN", "starting_structure": "a measured one from the Crystallography Open Database"}, "values": {"sites": {"Nd": {"Vzz_1e21_V_per_m2": null}, "Cr": {"Vzz_1e21_V_per_m2": -1.56, "asymmetry": 0.0, "Vzz_axis": "along c", "isotope": "53Cr", "quadrupole_coupling_size_MHz": 5.65, "highest_NQR_line_MHz": 2.82}, "Ge": {"Vzz_1e21_V_per_m2": -1.91, "asymmetry": 0.0, "isotope": "73Ge", "quadrupole_coupling_size_MHz": 9.05, "highest_NQR_line_MHz": 1.51}}}, "ground_state": {"method": "r²SCAN", "program": "our DFT code", "energy_above_hull_meV_per_atom": 50, "magnetic_order_without_4f_moments": "antiferromagnetic"}, "notes_on_the_results": {"notes": ["In 10²¹ V/m², Vzz comes out as +3.75 (asymmetry 0.00) at Nd. That isn't given as a value, since the 4f electrons are frozen as a round shell, which leaves out their own gradient.", "By Löwdin's projections, Cr's d orbitals hold 5.17 electrons, and dxy + dx²−y² − (dxz + dyz)/2 − dz² is −0.03, with z along the axis of Vzz. These counts move charge from anions to cations, so they compare only between sites with like neighbours, and to about 0.03 electron. A positive imbalance makes Vzz more positive, but uneven p orbitals, which aren't counted, often outweigh it.", "At Ge, a coarser mesh of k-points may change the gradient by up to a quarter, or by 0.04 × 10²¹ V/m² where it is small.", "The gradients are those of the magnetic state, whose order, uneven filling of the orbitals or slight distortion can give a site a gradient or an asymmetry that the structure's symmetry forbids. Where it makes a site's atoms differ, the largest is given. Vzz runs from +2.89 to +3.75 at Nd and from −1.91 to −1.68 at Ge. An NQR line leaves out the hyperfine field of that order, which would split it."]}, "run_times": {"this_property": ["Our DFT code, r²SCAN single point with electric field gradients, 2 runs (20 atoms, spin-polarised): 37 s (320 k-points) and 78 s (726 k-points) on 16 vCPUs (AMD EPYC).", "Our DFT code, r²SCAN single point (20 atoms, 320 k-points, spin-polarised): 44 s on 16 vCPUs (AMD EPYC).", "Together these used 42 vCPU-minutes."]}}